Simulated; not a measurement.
{"formula": "Sr2Pt3CuZn4", "space_group": "P-4m2", "property": "optical response and colour of a metal", "method": {"name": "r²SCAN", "program": "dft", "known_error": "In our tests on 21 metals, its reflectance near 633 nm missed the measured one by 4 percentage points in the median, but by 19 to 28 in copper, TiN and AuAl₂, and in an earlier test by 38 in VN."}, "notes": ["The spectrum is that of independent particles, without local fields or spin–orbit coupling. The free electrons' damping isn't calculated, but taken as 0.1 eV. The transitions between bands are smeared by 0.1 eV, and their lifetimes, which would smooth peaks and dips, are left out.", "A reflectance is a flat surface's at normal incidence, and the colour is that of its mirror reflection in daylight. They and ε are means over polarisations. The film is free-standing and has that mean ε, and the sunlight is AM1.5G. The sphere is far smaller than the wavelength, and a value for a range is a mean over photon energy.", "The lowest plasmon is taken as the first energy at which ε₁ rises through zero with an ε₂ under 2, or under 5 if that zero is sharp. The strongest peak of energy loss can lie far higher. Over 8 eV ε₁ often grazes zero, so the plasmon can be many eV wide, and another zero could have counted. Its energy hasn't been tested against measurement."], "structure": {"cell": {"a": 4.288, "c": 10.49}, "sites": [["Sr", "2g", 0, 0.5, 0.248], ["Pt", "1a", 0, 0, 0], ["Pt", "2g", 0, 0.5, 0.6342], ["Cu", "1b", 0.5, 0.5, 0], ["Zn", "1c", 0.5, 0.5, 0.5], ["Zn", "1d", 0, 0, 0.5], ["Zn", "2g", 0, 0.5, 0.8752]], "relaxed_in": "r²SCAN", "starting_structure": "a calculated one from the Alexandria database"}, "values": {"unscreened_plasma_energy_of_free_electrons_eV": 4.25, "least_unscreened_plasma_energy_over_polarisations_eV": 3.43, "polarisation_of_plasmon_and_onset": "across c", "lowest_plasmon_eV": 10.92, "interband_onset_eV": null, "reflectance_percent": {"450 nm": 51, "550 nm": 64, "633 nm": 65, "650 nm": 64}, "permittivity_at_633_nm": {"ε1": -10, "ε2": 17}, "interband_ε2": {"0.5 eV": 65, "0.75 eV": 41, "1 eV": 41, "1.25 eV": 33, "1.5 eV": 23, "2 eV": 16, "3 eV": 9.6, "5 eV": 4.3}, "plasmonic_quality_−ε1/ε2_at_633_nm": 0.58, "colour_CIELAB": {"L*": 83, "a*": -1, "b*": 11, "C*": 11}, "sunlight_absorbed_by_an_opaque_piece_percent": 34, "daylight_through_a_10_nm_film_percent": 32, "width_of_hyperbolic_range_eV": 0.0, "absorption_of_a_small_sphere_in_water_um2_per_um3": {"400 to 700 nm": 23, "700 to 1350 nm": 5.0}, "mean_interband_ε2_from_800_to_2500_nm": 38}, "ground_state": {"method": "r²SCAN", "program": "dft", "energy_above_hull_meV_per_atom": 25, "magnetic_order": "none"}, "notes_on_the_results": {"notes": ["The free electrons' plasma energy is 4.25 eV (4.6 across c and 3.4 along c). The plasmon is given for light polarised across c, where the crystal conducts best. That polarisation's ε₁ first rises through zero at 6.54 eV, but with an ε₂ of 2.3 that is too damped to count as a plasmon. With such a loss a zero counts only if its width is under a fifth of its energy, and this one's width is 3.22 eV. The lowest zero that is sharp, or has little loss, is the plasmon at 10.92 eV. By axis, the lowest plasmons are: none under 8 eV (a zero at 6.54 eV is too damped) across c and 6.66 eV (a zero at 0.53 eV is too damped) along c.", "For light polarised across c, the ε₂ of the transitions between bands is already over 1 at 0.3 eV, the lowest energy that is looked at, so no onset is given. A clear window, in which it stays under 1 just above the plasmon, is looked for only where the plasmon lies under 5 eV.", "At 633 nm, by axis, ε is −6.8 + 18i across c and −16 + 15i along c. Depending on the polarisation, it reflects 61% across c and 74% along c, a contrast of 14 points by the unrounded values.", "The absorption of a small sphere of it in water has no strong, clear peak between 0.5 and 5 eV, but rises to 112 μm² per μm³ by 5 eV. The sphere's plasmon needs ε₁ near −3.5 and a small ε₂.", "From 0.54 eV to 1.02 eV, ε₁ is negative for one polarisation and positive for another, and that is the widest of several such stretches. But to count as hyperbolic it has to be larger in size than ε₂ in both, and no such range is 0.05 eV wide. Within that stretch it comes nearest at 0.68 eV, where ε is −59 + 45i across c and 17 + 59i along c."]}, "run_times": {"this_property": ["r²SCAN single point with independent-particle optics (10 atoms, 294 k-points, 147-point k-mesh for the optics, 154 bands, k·p interpolation between the k-points): 2.2 min on 4 vCPUs (AMD EPYC)."]}}